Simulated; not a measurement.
{"formula": "MgHgCd2Se4", "space_group": "I-42m", "property": "point defect", "of": {"defect": "Ho on Hg's site"}, "method": {"name": "HSE06 supercell at one k-point, with the atoms held where r²SCAN+rVV10 left them after a search in PBEsol, and corrected for its size, with the 4f electrons of Ho held in the core, as many as Ho³⁺ has", "program": "VASP 6.6.1, with our DFT code for the band gap and the permittivities, and pydefect 0.10.1 for the correction", "known_error": "This sort of defect wasn't checked systematically, but donors' levels deeper than 0.1 eV were 0.3 eV from measured ones on average, and anion vacancies' 0.5 eV; any level at which the 4f shell of Ho gains or loses an electron is missing, and so is any charge that needs one."}, "notes": ["Charges from +1 to −1 were calculated, in a supercell of 48 atoms whose images lie 11.3 Å apart. There, at one k-point, VASP relaxed six defect structures with PBEsol, and then, with r²SCAN+rVV10, the best at each charge that the defect held. A relaxation stops, often at its first step in the second functional, once it is predicted to gain under 4 meV more in the first or 8 meV in the second, and that gain is counted. One that runs out of steps may have up to 50 meV left. The size correction (after Kumagai and Oba) uses a static permittivity of 10.7 to 11.7 by axis.", "The 4f electrons of Ho are held in the core, so any band edge, level or trapping that they would bring is left out.", "A DX centre isn't ruled out, since the search has missed that deep state of charge −1 in other such donors. Only the nearest neighbours are listed, so longer bonds may be left out.", "A shallow level's depth isn't the hybrid's own, since the model takes its mass and permittivity from the study in r²SCAN.", "The remaining notes are on the crystal's structure and ground state.", "Without spin–orbit coupling, a narrow gap in r²SCAN+rVV10 of a compound of Sb, Te, Hg or Tl can be too wide as well as too narrow.", "With spin–orbit coupling a gap in r²SCAN+rVV10 is usually too narrow, so it needn't be nearer the real one than the gap without."], "caution": "Some of these results are doubtful; see the notes after them.", "values": {"host_band_gap_eV": 1.61, "stable_charges": [1, 0], "transition_levels": [{"charges": "+1/0", "above_valence_band_eV": 1.59, "below_conduction_band_eV": 0.01, "kind": "shallow donor"}]}, "structure": {"cell": {"a": 6.058, "c": 12.169}, "sites": [["Mg", "2a", 0, 0, 0], ["Hg", "2b", 0, 0, 0.5], ["Cd", "4d", 0, 0.5, 0.25], ["Se", "8i", 0.2423, 0.2423, 0.1232]], "relaxed_in": "r²SCAN+rVV10", "starting_structure": "a calculated one from the Alexandria database"}, "ground_state": {"method": "r²SCAN+rVV10", "program": "our DFT code", "energy_above_hull_meV_per_atom": 18, "magnetic_order": "none"}, "notes_on_the_results": {"notes": ["VASP then ran HSE06 on two of the defect's structures and on the perfect cell, with the atoms held. Those are the states that were stable in r²SCAN or might become so, and the hybrid hasn't tested any other charge. The valence-band top is the perfect cell's highest level, moved by r²SCAN's step from its k-point to the true top, and the gap of 1.6 eV is HSE06's by our DFT code. These values leave out spin–orbit coupling, which narrows the ground state's gap by 0.10 eV.", "As the Fermi level rises through the gap, the defect's charge goes from +1 to 0. (+1/0) is shallow: no deeper state of its electron was found, and a hydrogen-like model with a calculated band mass of 0.13 free-electron masses binds it by roughly 0.014 eV. No negative state was found to be stable in the gap.", "Counting from the valence-band top, the study from r²SCAN+rVV10's energies, in the same gap, has (+1/0) shallow, about 0.014 eV from its own band's edge by a hydrogen-like model.", "At a charge of +1, it has 4 Se at 2.72 Å, where Hg had 4 Se at 2.67 Å.", "In HSE06 some of the charge is in a band at a charge of 0, so that state is left out.", "These further numbers aren't settled. A state at a charge of 0 isn't counted, since some of the charge is in a band. If it is counted, then by HSE06's own states, at +1 and 0, (+1/0) lies 0.91 eV inside the conduction band. The energy of so spread an electron depends on the cell. At its one k-point, the perfect crystal's lowest empty level lies 1.14 eV above the conduction-band bottom, and the electron gains up to 0.10 eV by exchange with itself."]}, "run_times": {"this_property": ["Our DFT code, r²SCAN single point, 2 runs (8 atoms): 10 s (75 k-points) and 16 s (200 k-points) on 4 vCPUs (Intel Xeon).", "Our DFT code, r²SCAN single point with band energies, 3 runs (8 atoms, 75 k-points): from 11 s (bands at 3 k-points) to 28 s (bands at 49 k-points) on 4 vCPUs (Intel Xeon), summing to 54 s.", "Our DFT code, HSE06 single point (8 atoms, 75 k-points): 32 s on 16 vCPUs (Intel Xeon).", "Our DFT code, r²SCAN DFPT Γ-point phonons, permittivity and Born charges with their ground state (8 atoms, 5×5×5 k-mesh, 10×10×10 k-mesh for the field's response in a reduced basis): 21 min on 16 vCPUs (Intel Xeon).", "pydefect, finite-size charge corrections, 6 runs: 2 to 3 s each on 4 vCPUs (AMD EPYC), summing to 13 s.", "Its runs, timed or not, include those on the perfect crystal, and the semilocal search for the defect's structures."]}}